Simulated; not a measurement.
{"formula": "Y2Au3Zn4Ga", "space_group": "P-4m2", "property": "Mössbauer parameters", "of": {"nucleus": "197Au"}, "method": {"name": "r²SCAN", "program": "dft", "known_error": "Those of linear gold(I) were 11 to 38% too small, and those of square-planar gold(III) up to 1.9 mm/s off, most of all where the measured one is near zero."}, "notes": ["Spin–orbit coupling is left out, which can move the gradients at and beside Au. In our tests it moved some heavy elements' by next to nothing, and Bi's in Bi₂Se₃ by over half.", "The line was fitted to shifts from −1.47 to +2.45 mm/s, so one outside that range may be further off."], "values": {"sites": {"Au1": {"isomer_shift_mm_per_s": null, "quadrupole_splitting_mm_per_s": -1.4, "Vzz_1e21_V_per_m2": -13.2, "asymmetry": 0, "Vzz_axis": "along c"}, "Au2": {"isomer_shift_mm_per_s": null, "quadrupole_splitting_mm_per_s": -1.42, "Vzz_1e21_V_per_m2": -13.3, "asymmetry": 0.15, "Vzz_axis": "along c (towards a neighbouring Zn)"}}}, "structure": {"cell": {"a": 4.061, "c": 11.472}, "sites": [["Y", "2g", 0, 0.5, 0.2432], ["Au", "1a", 0, 0, 0], ["Au", "2g", 0, 0.5, 0.6451], ["Zn", "1c", 0.5, 0.5, 0.5], ["Zn", "1d", 0, 0, 0.5], ["Zn", "2g", 0, 0.5, 0.8635], ["Ga", "1b", 0.5, 0.5, 0]], "relaxed_in": "r²SCAN", "starting_structure": "a calculated one from the Alexandria database"}, "ground_state": {"method": "r²SCAN", "program": "dft", "energy_above_hull_meV_per_atom": 53, "magnetic_order": "none"}, "notes_on_the_results": {"notes": ["The parameters are for atoms at rest. Velocities are for the γ ray of 77.3 keV. The splitting has the sign of eQVzz, for the ground level's tabulated quadrupole moment Q of +547 mb (Stone, IAEA, INDC(NDS)-0833, 2021). A site's number counts its element's sites in the structure's order.", "At Au1 the isomer shift comes out as +3.42 mm/s.", "At Au2 the isomer shift comes out as +5.13 mm/s.", "By Löwdin's projections in the DFT code, Au1's d orbitals hold 9.66 electrons, and dxy + dx²−y² − (dxz + dyz)/2 − dz² is −0.01, with z along the axis of Vzz; Au2's d orbitals hold 9.69 electrons, and dxy + dx²−y² − (dxz + dyz)/2 − dz² is 0.00, with z along the axis of Vzz. These counts move charge from anions to cations, so they compare only between sites with like neighbours, and to about 0.03 electron. A positive imbalance makes Vzz more positive, but uneven p orbitals, which aren't counted, often outweigh it.", "The isomer shift is against a source in Pt, from the density at the nucleus by a straight line that is fitted to the measured shifts of 12 sites. It misses those by nearly a fifth of their range, so the shift isn't given as a value."]}, "run_times": {"this_property": ["r²SCAN single point with electric field gradients (10 atoms, 1,960 k-points): 2.4 min on 4 vCPUs (Intel Xeon).", "r²SCAN single point with electric field gradients on a coarser k-mesh as a check (10 atoms, 968 k-points): 1.7 min on 4 vCPUs (Intel Xeon).", "r²SCAN single point (10 atoms, 432 k-points): 45 s on 4 vCPUs (AMD EPYC).", "Together these used 19 vCPU-minutes."]}}